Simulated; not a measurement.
{"formula": "CuCd(AsO4)(OH)", "space_group": "Pnma", "property": "magnetic ground state among collinear orders", "method": {"name": "r²SCAN+U (U = 3 eV on Cu)", "program": "dft", "known_error": "It can choose the wrong order, or give one to a crystal that really has none, and on three antiferromagnets of divalent Cu in our tests, r²SCAN with a U made the strongest coupling 1.3 to 1.9 times the measured one. Its competing phases and elements may have used any of our builds. Put on one zero, their energies agreed within 0.13 meV per atom in nine of ten, but about one magnetic run in fifty ended in another state."}, "notes": ["The moments are spins alone, and a site's is that within a sphere whose radius is about 0.4 of its atom's shortest bond.", "A label such as O1 counts that element's sites, in the structure's order.", "In our tests on ten oxides and oxychlorides of divalent Cu, the gap in r²SCAN with a U missed measured ones by 0.4 eV on average, and was from 1.0 too narrow to 0.4 too wide."], "caution": "Some of these results are doubtful; see the notes after them.", "values": {"magnetic_order": "antiferromagnetic", "kind_of_order_is_decided_in_this_method": true, "net_moment_μB_per_formula_unit": 0.0, "site_moments_μB": {"Cu": [0.74, -0.74], "O1": [0.06, -0.06, 0.0], "O2": [0.07, -0.07, 0.0]}, "list_of_orders": [{"order": "the ground state's order (spins opposed in half of the Cu–Cu pairs at 2.95 Å, half at 5.85 Å, all at 5.89 Å and none at 7.42 Å)", "energy_meV_per_magnetic_atom": -1.0}, {"order": "spins opposed in half of the Cu–Cu pairs at 2.95 Å, none at 5.85 Å, all at 5.89 Å and none at 7.42 Å", "energy_meV_per_magnetic_atom": -1.0}, {"order": "spins opposed in half of the Cu–Cu pairs at 2.95 Å, half at 5.85 Å, all at 5.89 Å and all at 7.42 Å", "energy_meV_per_magnetic_atom": -0.9}, {"order": "spins opposed in half of the Cu–Cu pairs at 2.95 Å, all at 5.85 Å, all at 5.89 Å and none at 7.42 Å", "energy_meV_per_magnetic_atom": -0.9}, {"order": "parallel spins", "energy_meV_per_magnetic_atom": 0}, {"order": "spins opposed in all of the Cu–Cu pairs at 2.95 Å, none at 5.85 Å, none at 5.89 Å and none at 7.42 Å", "energy_meV_per_magnetic_atom": 0.7}]}, "structure": {"cell": {"a": 7.424, "b": 5.89, "c": 9.034}, "sites": [["Cu", "4a", 0, 0, 0], ["Cd", "4c", 0.1246, 0.25, 0.3179], ["H", "4c", 0.2596, 0.25, 0.0271], ["As", "4c", 0.1287, 0.25, 0.6613], ["O", "4c", 0.137, 0.25, 0.0702], ["O", "4c", 0.315, 0.25, 0.5473], ["O", "4c", 0.4631, 0.25, 0.9661], ["O", "8d", 0.1228, 0.0107, 0.7649]], "relaxed_in": "r²SCAN+U (U = 3 eV on Cu)", "starting_structure": "a measured one from the Crystallography Open Database"}, "ground_state": {"method": "r²SCAN+U", "program": "dft", "energy_above_hull_meV_per_atom": 0}, "notes_on_the_results": {"notes": ["By their coarse meshes of k-points, the list's energies can be several meV off.", "Spins are opposed in half of the Cu–Cu pairs at 2.95 Å.", "This is the lowest state found from 15 collinear starts. The list's distances and energies, per Cu, are from rougher runs with fewer k-points, on the structure relaxed from parallel spins. With the full k-points, and relaxed only where that promised a gain, this state lies 1.0 meV per Cu below parallel spins. Relaxing this order promised next to no gain, so its structure is the one to which the parallel start relaxed. The list leaves out further states, from 0.0 up.", "The electrons with a U may settle in several states, and this is the lowest that a search found in this cell."]}}